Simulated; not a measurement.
{"formula": "Na2MgSi5O12", "space_group": "P2/c", "property": "point defect", "of": {"defect": "Al on Mg's site"}, "method": {"name": "DD-RSH-CAM supercell at one k-point, with the atoms held where r²SCAN left them after a search in PBEsol, and corrected for its size", "program": "VASP 6.6.1, with our DFT code for the band gap and the permittivities, and pydefect 0.10.1 for the correction", "known_error": "Seventeen donors' levels were 0.19 eV from measured ones on average, but the six deeper than 0.1 eV were 0.4 off and the worst 1.7."}, "notes": ["Charges from +1 to −1 were calculated, in a supercell of 120 atoms whose images lie 10.1 Å apart. There, at one mean-value k-point, away from Γ, VASP relaxed eleven defect structures with PBEsol, and then, with r²SCAN, the best at each charge that the defect held. A relaxation stops, often at its first step in the second functional, once it is predicted to gain under 4 meV more in the first or 8 meV in the second, and that gain is counted. One that runs out of steps may have up to 50 meV left. The size correction (after Kumagai and Oba) uses a static permittivity of 6.5 to 7.7 by axis.", "Only the nearest neighbours are listed, so longer bonds may be left out.", "The remaining notes are on the crystal's structure and ground state.", "The gap in r²SCAN is typically 20 to 30% too narrow, by our tests."], "caution": "Some of these results are doubtful; see the notes after them.", "structure": {"cell": {"a": 5.272, "b": 8.629, "c": 9.236, "beta": 104.62}, "sites": [["Na", "2e", 0, 0.052, 0.25], ["Na", "2f", 0.5, 0.4571, 0.25], ["Mg", "2e", 0, 0.6553, 0.25], ["Si", "2f", 0.5, 0.8469, 0.25], ["Si", "4g", 0.1989, 0.3351, 0.4628], ["Si", "4g", 0.3182, 0.1515, 0.0448], ["O", "4g", 0.0854, 0.2472, 0.0924], ["O", "4g", 0.1929, 0.4942, 0.9018], ["O", "4g", 0.2606, 0.1558, 0.8621], ["O", "4g", 0.3004, 0.307, 0.6439], ["O", "4g", 0.3168, 0.0151, 0.6243], ["O", "4g", 0.3994, 0.2336, 0.3872]], "relaxed_in": "r²SCAN", "starting_structure": "a measured one from the Crystallography Open Database"}, "values": {"host_band_gap_eV": 9.44, "stable_charges": [1, 0, -1], "further_charges_may_be_stable": true, "transition_levels": [{"charges": "+1/0", "above_valence_band_eV": 8.35, "below_conduction_band_eV": 1.09}, {"charges": "0/-1", "above_valence_band_eV": 8.91, "below_conduction_band_eV": 0.53}]}, "ground_state": {"method": "r²SCAN", "program": "our DFT code", "energy_above_hull_meV_per_atom": 13, "magnetic_order": "none"}, "notes_on_the_results": {"notes": ["VASP then ran DD-RSH-CAM on three of the defect's structures and on the perfect cell, with the atoms held. Those are the states that were stable in r²SCAN or might become so, and the hybrid hasn't tested any other charge. The valence-band top is the perfect cell's highest level, moved by r²SCAN's step from its k-point to the true top, and the gap of 9.4 eV is DD-RSH-CAM's by our DFT code. DD-RSH-CAM's share of exact exchange falls from 100% at short range to 37% at long range, which is the inverse of the crystal's electronic permittivity, and is half way between at 0.3 Å.", "As the Fermi level rises through the gap, the defect's charge goes from +1 to 0, then −1. (+1/0) lies 8.35 eV above the valence-band top and 1.09 eV below the conduction-band bottom. (0/−1) lies 8.91 eV above the valence-band top and 0.53 eV below the conduction-band bottom.", "Counting from the valence-band top, the study from r²SCAN's energies, in HSE06's gap of 7.0 eV, has (+1/0) at 5.75 eV. That puts (+1/0) 1.26 eV below HSE06's conduction-band bottom. That study's energy at a charge of 0 isn't plain r²SCAN's, whose self-interaction tends to spread a carrier. The trapped electron's energy is taken from its orbital, as calculated in the same structure without that carrier. Not all of that study's levels are settled.", "At a charge of +1, it has 6 O at 1.85 to 2.12 Å, where Mg had 6 O at 1.99 to 2.21 Å. At a charge of 0, with one unpaired electron and 79% of the atoms' spin on one Si and two O, it has 6 O at 1.84 to 2.16 Å, where Mg had 6 O at 1.99 to 2.21 Å. At a charge of −1, it has 4 O at 1.88 to 2.11 Å, where Mg had 6 O at 1.99 to 2.21 Å (of which 2 O are now 2.73 to 3.00 Å away), and lies 0.7 Å off the site, and one O atom has moved 0.8 Å off its site.", "At a charge of −1, DD-RSH-CAM leaves a force of 0.7 eV/Å, net of any in the perfect cell, on an atom, so that state might gain up to some tenths of an eV by relaxing. With self-interaction taken out, the study in r²SCAN traps an electron 1.26 eV from the conduction-band bottom, at a charge of 0. Methods can differ by half an eV or more on such a carrier, even on one structure.", "No starting structure put a second electron into the first one's distortion, so a state with two may lie lower than any here, which would deepen its level or add one.", "In the study in r²SCAN, the last electron at a charge of −1 is bound hardly more deeply, if at all, than one that traps itself in the perfect crystal, which gains perhaps 0.61 eV with its self-interaction avoided. So it may belong or pass to the host, and that charge may not be stable. In our tests on nine oxides of Zn, Cd or main-group metals, DD-RSH-CAM's gap was always wider than the measured one, by 0.7 eV on average. So this gap may be too wide, and levels may lie nearer one edge or both than is given."]}, "run_times": {"this_property": ["Our DFT code, r²SCAN DFPT permittivity and Born charges with their ground state (40 atoms, 24 k-points, further k-points of its own for the field's response): 18 s on 16 vCPUs (AMD EPYC).", "Our DFT code, RPA@r²SCAN dielectric matrix at one q-point with its ground state (40 atoms, 2 k-points, 1,696 empty bands, 150 eV screening cutoff): 1.9 min on 16 vCPUs (Intel Xeon).", "Our DFT code, DD-RSH-CAM single point (40 atoms, 16 k-points): 77 s on 16 vCPUs (AMD EPYC).", "Our DFT code, DD-RSH-CAM's screened stand-in single point with band energies (40 atoms, 16 k-points, bands at 1 k-point): 91 s on 16 vCPUs (AMD EPYC).", "Our DFT code, r²SCAN single point (40 atoms, 24 k-points): 16 s on 4 vCPUs (AMD EPYC).", "Our DFT code, HSE06 single point with band energies (40 atoms, 16 k-points, bands at 1 k-point): 2.4 min on 16 vCPUs (Intel Xeon).", "Our DFT code, r²SCAN single point with band energies (40 atoms, 54 k-points, bands at 4 k-points): 10 s on 16 vCPUs (Intel Xeon).", "Our DFT code, r²SCAN DFPT Γ-point phonons, permittivity and Born charges with their ground state (40 atoms, 24 k-points, further k-points of its own for the field's response): 1.7 min on 16 vCPUs (AMD EPYC).", "pydefect, finite-size charge corrections, 18 runs: 2 to 5 s each on 4 vCPUs (AMD EPYC), summing to 59 s.", "Its runs, timed or not, include those on the perfect crystal, and the semilocal search for the defect's structures."]}}